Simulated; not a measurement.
{"formula": "RbAuP", "space_group": "Cmce", "property": "refractive index and optical absorption", "method": {"name": "r²SCAN+rVV10 by independent particles, moved to HSE06's gap, without excitons, local fields, phonons or spin–orbit coupling", "program": "dft", "known_error": "In our tests on 54 crystals with direct gaps over 1.2 eV, it missed the refractive index measured below the gap by 3% on average, while Abbe numbers were about a quarter too high, and absorption near the edge was often only half the measured."}, "notes": ["Local fields, which are strong in a molecule or a molecular ion, would lower the index most along its bonds, and can halve the birefringence. If p, d or f levels of Au form a band edge, spin–orbit coupling mixes them, which can brighten a weak or forbidden transition, though not one that parity forbids, and can shrink the spread between polarisations.", "The onsets share the error of HSE06's gap. In our tests on 150 semiconductors to which it gave 1 to 4 eV, HSE06 missed the measured gap by 0.3 eV on average, and was up to about 1 eV too narrow in ionic ones.", "Coordinates of k are in the reciprocal axes of the conventional cell."], "caution": "The crystal's structure or ground state is in some doubt; see the notes after the results.", "structure": {"cell": {"a": 6.628, "b": 12.233, "c": 8.166}, "sites": [["Rb", "8f", 0, 0.147, 0.1212], ["Au", "8e", 0.25, 0.4084, 0.25], ["P", "8f", 0, 0.088, 0.5414]], "relaxed_in": "r²SCAN+rVV10", "starting_structure": "a guess, made by putting other elements into another crystal's structure, and relaxing or resizing it with learned potentials"}, "values": {"refractive_index_at_long_wavelengths": 2.65, "electronic_permittivity": 7.03, "refractive_index_at_589_nm": 3.07, "refractive_index_at_589_nm_by_polarisation": {"along a": 3.41, "along b": 2.63, "along c": 3.13}, "birefringence_at_long_wavelengths": 0.46, "birefringence_at_589_nm": 0.786, "abbe_number": null, "onset_of_direct_absorption_at_1_per_μm_eV": 1.82, "onset_above_band_gap_eV": 0.54, "onset_of_direct_absorption_at_10_per_μm_eV": 2.2, "direct_absorption_at_589_nm_per_μm": 8.2, "efficiency_of_an_ideal_solar_cell_0.5_μm_thick_by_direct_absorption_percent": 16.8}, "ground_state": {"method": "r²SCAN+rVV10", "program": "dft", "energy_above_hull_meV_per_atom": 0, "magnetic_order": "none"}, "notes_on_the_results": {"notes": ["Every transition is moved up by 0.43 eV, which makes the least direct gap 1.82 eV, as in HSE06. The band gap in HSE06 is 1.28 eV, and without phonons nothing is absorbed between the two.", "The transition across r²SCAN+rVV10's least direct gap, at a point near k = (0.62, 0.01, 0.42), is weak: its Kane energy 2|p|²/m is 0.81 eV, as a mean over polarisations (1.4 along a, 0.00 along b and 1.1 along c). The first transition at that point whose mean Kane energy is 1 eV or more lies 1.55 eV higher.", "Some polarisation reaches 1 per μm at 1.82 eV, and at 1.92 eV all of them do, a spread of 0.10 eV. By axis, it is first reached at 1.82 eV along a, 1.92 eV along b and 1.82 eV along c.", "Up to 9 eV, the mean ε₂, smoothed by 0.1 eV, has a peak of 11 at 4.2 eV.", "Light of 589 nm lies above the direct gap, so the index there is the real part of a complex one, which we haven't tested and which can change fast with the wavelength. The mean index doesn't rise from 656 nm to 486, where it is 3.20 and 3.07, so it has no Abbe number.", "Sunlight (AM1.5G) offers 36.3 mA/cm² above the band gap of 1.28 eV, of which a film 500 nm thick on a mirror, with no reflection at its front, absorbs 18.8 by direct transitions. With only the radiative loss of a perfect absorber with that gap, a film's efficiency would be 16.8%. With so indirect a gap a real film also absorbs with a phonon's help, as silicon does, and could be far more efficient.", "The remaining notes are on the crystal's structure and ground state.", "At its size, the gap in r²SCAN+rVV10 is typically 20 to 40% too narrow, by our tests, and can be under half the real one."]}, "run_times": {"this_property": ["HSE06 single point with band energies (12 atoms, 48 k-points, bands at 3 k-points): 17 s on 16 vCPUs (AMD EPYC).", "r²SCAN+rVV10 single point with independent-particle optics (12 atoms, 120 k-points, 60-point k-mesh for the optics, 126 bands, k·p interpolation between the k-points): 77 s on 4 vCPUs (AMD EPYC).", "r²SCAN+rVV10 single point with independent-particle optics (12 atoms, 120 k-points, 1 k-point for the optics, 19 empty bands): 38 s on 4 vCPUs (AMD EPYC).", "Together these used 12 vCPU-minutes."]}}